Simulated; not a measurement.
{"formula": "Y2CmN3", "space_group": "P-3m1", "property": "electric field gradients and quadrupole couplings", "method": {"name": "r²SCAN", "program": "dft", "known_error": "In our tests on 74 crystals, none a known magnet or with a U, 83 quadrupole couplings lay typically 10% from the measured ones, but small ones can be far off, and in four salts with nearly degenerate d orbitals Fe's Mössbauer splittings were mostly 1.6 to 3 times too large."}, "notes": ["The gradients are for atoms at rest. Vzz is the tensor's principal value of largest size. A coupling is the size of eQVzz/h, for the isotope's tabulated quadrupole moment Q (Stone, IAEA, INDC(NDS)-0833, 2021). A site's number counts its element's sites in the structure's order.", "Spin–orbit coupling is left out, which can move the gradients at and beside Cm. In our tests it moved some heavy elements' by next to nothing, and Bi's in Bi₂Se₃ by over half.", "The gradients are those of the magnetic state, whose order, uneven filling of the orbitals or slight distortion can give a site a gradient or an asymmetry that the structure's symmetry forbids. Where it makes a site's atoms differ, the largest is given. An NQR line leaves out the hyperfine field of that order, which would split it.", "The remaining notes are on the crystal's structure and ground state.", "Nearly all the compounds of Cm from which the hull is built are copies of like elements' compounds, so a missing competing phase is likelier than usual.", "r²SCAN can choose the wrong magnetic order in a metal."], "caution": "Some of these results are doubtful; see the notes after them.", "structure": {"cell": {"a": 3.493, "c": 8.578}, "sites": [["Y", "2d", "1/3", "2/3", 0.3363], ["Cm", "1a", 0, 0, 0], ["N", "1b", 0, 0, 0.5], ["N", "2d", "1/3", "2/3", 0.828]], "relaxed_in": "r²SCAN", "starting_structure": "a guess, made by putting other elements into another crystal's structure, with its cell estimated from like compounds, by learned potentials and a fit to DFT's volumes"}, "values": {"sites": {"Y": {"Vzz_1e21_V_per_m2": 0.47, "asymmetry": 0.0}, "Cm": {"Vzz_1e21_V_per_m2": null}, "N1": {"Vzz_1e21_V_per_m2": -0.04}, "N2": {"Vzz_1e21_V_per_m2": 0.04}}}, "ground_state": {"method": "r²SCAN", "program": "dft", "energy_above_hull_meV_per_atom": 11, "magnetic_order": "ferromagnetic", "kind_of_order_is_decided_in_this_method": false}, "notes_on_the_results": {"notes": ["In 10²¹ V/m², Vzz comes out as −7.25 (asymmetry 0.00) at Cm. That isn't given as a value, since the f shell may be partly filled, and this calculation can't be relied on for which of its orbitals are filled.", "By Löwdin's projections, N1's p orbital along the axis of Vzz holds 1.43 electrons, and the two across it 1.43 each on average; N2's p orbital along the axis of Vzz holds 1.40 electrons, and the two across it 1.40 each on average. These counts move charge from anions to cations, so they compare only between sites with like neighbours, and to about 0.03 electron. In our tests an imbalance of under 0.2 electron followed the gradient poorly.", "At Y, a coarser mesh of k-points may change the gradient by up to a quarter, or by 0.04 × 10²¹ V/m² where it is small.", "At N1 the asymmetry comes out as 0.00, with Vzz along c, and 14N's coupling and highest NQR line as 0.019 and 0.014 MHz. Only Vzz is given as a value, and it shows only that the gradient is near zero, since in a metal so small a one may be mostly the k-mesh's noise.", "At N2 the asymmetry comes out as 0.00, with Vzz along c, and 14N's coupling and highest NQR line as 0.017 and 0.013 MHz. Only Vzz is given as a value, and it shows only that the gradient is near zero, since in a metal so small a one may be mostly the k-mesh's noise.", "The remaining notes are on the crystal's structure and ground state.", "The magnetic order is undecided, since the lowest states are too close to rank with confidence.", "The ground state's bands, in r²SCAN, touch or overlap only slightly, and that functional can close a real gap."]}, "run_times": {"this_property": ["r²SCAN single point with electric field gradients, 2 runs (6 atoms, spin-polarised): 11 s (1,944 k-points) and 51 s (4,608 k-points) on 16 vCPUs.", "r²SCAN single point (6 atoms, 1,152 k-points, spin-polarised): 71 s on 4 vCPUs (Intel Xeon).", "Together these used 21 vCPU-minutes."]}}